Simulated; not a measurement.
{"material": "amorphous Ca₀.₇Ta₀.₃O₁.₄₅ on GaN", "family": "amorphous insulators on GaN and silicon carbide", "design": {"channel": "GaN", "host": "Ca", "guest": "Ta", "share": 0.3, "nitrogen": 0}, "what": "one cell of amorphous Ca₀.₇Ta₀.₃O₁.₄₅", "formula": "Ca28Ta12O58", "method": "Quenched from the melt with the learned potential PET-MAD, which also gave the vibrations, and relaxed with its cell in r²SCAN (our DFT code). The gap with vibrations is from one snapshot, so its difference from the gap at rest is noisy. A gap is at Γ. It passes over one filled level for every 20 anions, and up to as many empty ones that are spread over fewer than ten atoms. Our DFT code is version 0.2.0, and VASP is version 6.6.1, in our patched build r10. PET-MAD gives forces in two ways, as the gradient of its energy and by a quicker direct prediction, which needn't agree with it. This cell was quenched with the gradient, and the glasses in the method's own check against measurements with the direct forces. The optical permittivity is from r²SCAN in VASP.", "check_against_measurements": {"summary": "Barriers for holes were compared with 18 photoemission values from three groups, mostly of simple oxides on GaN. A change of insulator within one group's values was 0.63 eV off, against 1.03 eV for predicting no change, but among the metal oxides alone it was hardly better than predicting no change. Barriers for electrons failed the same check (1.6 eV off, no better than no change), and oxynitrides, the interface's own dipole and the other properties are unchecked.", "properties": {"barrier for holes": {"bar": "missed, with an error in a change of 0.63 eV, where 0.5 was allowed and predicting no change gives 1.03", "least_change_taken_as_resolved": "0.65 eV"}}, "failed": {"barrier for electrons": "an error in a change of 1.63 eV, against a bar of 0.50 and 1.60 for predicting no change"}}, "known_limit": "Against 12 measured cases on GaN and SiC, ten of this method's conduction edges were within about 0.8 eV, as often high as low. MgO's was about 3 eV too low, and that of an oxide of Al and Ti 1.5 eV too high. So a change in the barrier for electrons between insulators was no better than predicting none.", "caveats": ["By our own rule, a cell is partly crystallised if its cations' strongest Bragg peak is over half a perfect crystal's. Glassy ones have 0.15 to 0.4 of it, and some lie between.", "The hybrid's gaps of these glasses can miss those of real films by about 2 eV either way. Silica's is 9.9 eV against a measured 8.9 (Afanas'ev and Stesmans, 2000), and MgO's barriers on GaN are 2.3 eV for holes and 0.1 for electrons, against a measured 1.2 and 2.8 (Supardan and colleagues, 2019)."], "quench_ps": 13.8, "partly_crystallised": false, "density_g_cm3": 4.581, "optical_permittivity_zz": 3.208, "gap_ev": {"r2scan": 4.053, "hse06": 5.042, "dielectric_dependent_pbe0": 6.33, "dielectric_dependent_pbe0_with_vibrations": 5.892}, "cations": {"Ca": {"anions_around": 5.893, "median_bond_angstrom": 2.371}, "Ta": {"anions_around": 5.083, "median_bond_angstrom": 1.942}}, "largest_force_left_ev_angstrom": 0.034, "structure_from_learned_potential": {"lattice_angstrom": [[11.505, 0.0, 0.0], [0.0, 11.505, 0.0], [0.0, 0.0, 11.505]], "sites_fractional": [["O", 0.4555, 0.9886, 0.4564], ["O", 0.346, 0.8648, 0.2574], ["O", 0.0342, 0.6999, 0.9083], ["O", 0.8843, 0.3737, 0.1771], ["Ca", 0.1083, 0.4081, 0.6261], ["Ta", 0.9978, 0.8105, 0.0256], ["O", 0.0141, 0.5383, 0.7327], ["Ca", 0.7901, 0.9924, 0.0811], ["Ca", 0.0017, 0.2947, 0.987], ["O", 0.9433, 0.9036, 0.1652], ["O", 0.8916, 0.0859, 0.5859], ["Ca", 0.8297, 0.0516, 0.8002], ["O", 0.9216, 0.1491, 0.0851], ["O", 0.4328, 0.5305, 0.3841], ["O", 0.1978, 0.1219, 0.9151], ["Ca", 0.6961, 0.2866, 0.6164], ["Ta", 0.839, 0.9408, 0.5465], ["O", 0.791, 0.2651, 0.381], ["Ca", 0.6044, 0.5858, 0.66], ["Ta", 0.2972, 0.6911, 0.6139], ["O", 0.2513, 0.5317, 0.2091], ["O", 0.8911, 0.3615, 0.6392], ["Ca", 0.7385, 0.4537, 0.3107], ["O", 0.659, 0.5055, 0.1264], ["Ca", 0.1419, 0.9037, 0.5249], ["Ca", 0.9435, 0.5454, 0.059], ["Ta", 0.5545, 0.0955, 0.8561], ["O", 0.3239, 0.736, 0.7815], ["Ca", 0.5611, 0.2286, 0.1231], ["O", 0.9954, 0.1596, 0.3094], ["O", 0.5287, 0.6952, 0.2094], ["Ta", 0.2461, 0.4435, 0.0738], ["Ta", 0.1214, 0.1316, 0.7741], ["Ca", 0.0732, 0.0439, 0.1499], ["Ca", 0.5017, 0.9046, 0.1106], ["Ca", 0.7348, 0.7836, 0.8775], ["Ta", 0.4927, 0.3773, 0.4304], ["O", 0.6681, 0.9944, 0.9208], ["Ca", 0.4723, 0.5125, 0.1881], ["O", 0.6214, 0.4527, 0.507], ["O", 0.8669, 0.4296, 0.9136], ["Ta", 0.4625, 0.6943, 0.8838], ["Ca", 0.9701, 0.7347, 0.7268], ["Ca", 0.5417, 0.9145, 0.626], ["Ca", 0.4483, 0.735, 0.382], ["O", 0.6934, 0.4271, 0.747], ["O", 0.6972, 0.9478, 0.4732], ["O", 0.5558, 0.3443, 0.2853], ["O", 0.2463, 0.0907, 0.2183], ["O", 0.6821, 0.8497, 0.1494], ["O", 0.3185, 0.5783, 0.9898], ["O", 0.4613, 0.7278, 0.5781], ["O", 0.5359, 0.2316, 0.5113], ["O", 0.5573, 0.7857, 0.7863], ["O", 0.0489, 0.6942, 0.1483], ["Ca", 0.1792, 0.5932, 0.841], ["Ca", 0.3618, 0.1556, 0.5745], ["O", 0.9761, 0.1843, 0.8182], ["O", 0.1283, 0.9848, 0.7115], ["Ca", 0.1792, 0.247, 0.3288], ["O", 0.9552, 0.8561, 0.4687], ["O", 0.3339, 0.3224, 0.4398], ["O", 0.7194, 0.1406, 0.1987], ["O", 0.1469, 0.7532, 0.6488], ["Ta", 0.6849, 0.6817, 0.1434], ["Ta", 0.3517, 0.012, 0.3243], ["O", 0.143, 0.8888, 0.0269], ["O", 0.7958, 0.6319, 0.7413], ["O", 0.1156, 0.4592, 0.9702], ["O", 0.2599, 0.7264, 0.454], ["O", 0.1923, 0.2341, 0.6715], ["O", 0.3885, 0.803, 0.9938], ["O", 0.2373, 0.0588, 0.4431], ["O", 0.6584, 0.1148, 0.7224], ["O", 0.0891, 0.3813, 0.4404], ["O", 0.8994, 0.9048, 0.9255], ["Ca", 0.9516, 0.2492, 0.4881], ["Ca", 0.6203, 0.1076, 0.378], ["O", 0.5777, 0.243, 0.9241], ["O", 0.4766, 0.0841, 0.238], ["O", 0.1681, 0.3012, 0.1245], ["O", 0.4868, 0.5479, 0.814], ["Ca", 0.6179, 0.4458, 0.9254], ["O", 0.265, 0.5341, 0.6206], ["Ca", 0.2363, 0.512, 0.4067], ["Ca", 0.3136, 0.1743, 0.0596], ["Ta", 0.8574, 0.4753, 0.7578], ["Ca", 0.2518, 0.733, 0.1229], ["O", 0.5996, 0.6728, 0.9824], ["O", 0.8297, 0.7028, 0.0433], ["O", 0.814, 0.8747, 0.6907], ["O", 0.4325, 0.0428, 0.7443], ["Ca", 0.9293, 0.762, 0.2901], ["O", 0.3925, 0.359, 0.0722], ["O", 0.778, 0.6439, 0.2785], ["Ta", 0.8645, 0.2215, 0.2295], ["Ca", 0.2957, 0.9316, 0.877], ["O", 0.443, 0.0513, 0.982]]}, "structure_after_r2scan": {"lattice_angstrom": [[11.554, -0.211, 0.276], [-0.211, 11.447, 0.031], [0.276, 0.031, 11.58]], "sites_fractional": [["O", 0.4538, 0.9808, 0.4468], ["O", 0.3456, 0.8639, 0.2533], ["O", 0.0319, 0.6919, 0.9095], ["O", 0.8836, 0.3751, 0.1748], ["Ca", 0.1029, 0.3956, 0.64], ["Ta", 0.9982, 0.8113, 0.0192], ["O", 0.008, 0.5347, 0.7333], ["Ca", 0.7946, 0.9926, 0.0758], ["Ca", 0.9932, 0.2998, 0.9788], ["O", 0.945, 0.9082, 0.1546], ["O", 0.922, 0.0735, 0.5838], ["Ca", 0.8434, 0.0557, 0.7918], ["O", 0.9242, 0.1522, 0.0831], ["O", 0.4287, 0.5291, 0.391], ["O", 0.2021, 0.1166, 0.9334], ["Ca", 0.6817, 0.2944, 0.6193], ["Ta", 0.8442, 0.9378, 0.5447], ["O", 0.786, 0.2658, 0.3787], ["Ca", 0.6012, 0.5902, 0.6637], ["Ta", 0.2896, 0.6967, 0.6154], ["O", 0.2491, 0.5262, 0.2137], ["O", 0.8778, 0.3583, 0.6424], ["Ca", 0.7339, 0.4535, 0.305], ["O", 0.6529, 0.5001, 0.1247], ["Ca", 0.1375, 0.912, 0.5258], ["Ca", 0.9356, 0.5471, 0.0541], ["Ta", 0.5638, 0.0926, 0.8568], ["O", 0.3218, 0.7335, 0.7834], ["Ca", 0.5829, 0.2408, 0.1291], ["O", 0.9923, 0.1612, 0.3081], ["O", 0.5236, 0.6923, 0.2081], ["Ta", 0.2445, 0.4411, 0.0768], ["Ta", 0.1492, 0.141, 0.787], ["Ca", 0.084, 0.0545, 0.1257], ["Ca", 0.5024, 0.9004, 0.1047], ["Ca", 0.73, 0.7854, 0.8732], ["Ta", 0.4864, 0.3774, 0.4374], ["O", 0.6751, 0.9933, 0.9186], ["Ca", 0.4657, 0.5087, 0.1978], ["O", 0.6123, 0.4562, 0.5128], ["O", 0.8603, 0.4244, 0.9126], ["Ta", 0.4541, 0.6891, 0.8839], ["Ca", 0.9701, 0.732, 0.733], ["Ca", 0.5412, 0.9109, 0.6214], ["Ca", 0.4423, 0.7397, 0.3801], ["O", 0.6817, 0.4302, 0.7535], ["O", 0.7032, 0.959, 0.4797], ["O", 0.5527, 0.3459, 0.2917], ["O", 0.2485, 0.0845, 0.2143], ["O", 0.6799, 0.8479, 0.1404], ["O", 0.3125, 0.5811, 0.9877], ["O", 0.4534, 0.7325, 0.5753], ["O", 0.5294, 0.2303, 0.5146], ["O", 0.558, 0.778, 0.7808], ["O", 0.0392, 0.6963, 0.1446], ["Ca", 0.1761, 0.5865, 0.8426], ["Ca", 0.3562, 0.147, 0.5792], ["O", 0.9977, 0.1885, 0.8099], ["O", 0.181, 0.0121, 0.6983], ["Ca", 0.1798, 0.2369, 0.3339], ["O", 0.953, 0.8474, 0.4645], ["O", 0.3292, 0.3174, 0.4484], ["O", 0.7233, 0.1365, 0.2005], ["O", 0.148, 0.7716, 0.6565], ["Ta", 0.6793, 0.6789, 0.1369], ["Ta", 0.353, 0.0126, 0.318], ["O", 0.1468, 0.8849, 0.0165], ["O", 0.7949, 0.6315, 0.7427], ["O", 0.1126, 0.4575, 0.9811], ["O", 0.2549, 0.7223, 0.4565], ["O", 0.2297, 0.2599, 0.7081], ["O", 0.3874, 0.8, 0.9937], ["O", 0.2404, 0.0622, 0.4384], ["O", 0.6761, 0.1254, 0.7278], ["O", 0.0904, 0.3681, 0.4546], ["O", 0.9099, 0.9051, 0.9151], ["Ca", 0.9381, 0.2498, 0.4884], ["Ca", 0.6175, 0.1083, 0.3794], ["O", 0.5739, 0.2389, 0.9319], ["O", 0.4784, 0.0931, 0.2323], ["O", 0.1756, 0.2926, 0.1261], ["O", 0.4726, 0.5429, 0.8114], ["Ca", 0.5885, 0.4453, 0.9276], ["O", 0.2497, 0.5394, 0.6275], ["Ca", 0.2329, 0.5077, 0.4151], ["Ca", 0.3346, 0.1764, 0.0595], ["Ta", 0.8474, 0.4734, 0.7601], ["Ca", 0.2446, 0.7316, 0.1222], ["O", 0.5903, 0.6658, 0.9791], ["O", 0.8238, 0.7028, 0.0346], ["O", 0.8154, 0.874, 0.6898], ["O", 0.4499, 0.0417, 0.7435], ["Ca", 0.9203, 0.7679, 0.284], ["O", 0.3969, 0.3715, 0.066], ["O", 0.7682, 0.6452, 0.2698], ["Ta", 0.8677, 0.221, 0.2297], ["Ca", 0.3039, 0.9286, 0.8752], ["O", 0.4443, 0.039, 0.9761]]}, "run_times": ["r²SCAN and HSE06 on the channel's crystal in our DFT code (4 atoms): 11 s on 16 vCPUs (Intel Xeon).", "melt and quench of the insulator on the channel with PET-MAD, 10 runs (290 atoms): 857 to 1,846 s each on 16 vCPUs (AMD EPYC, Intel Xeon).", "r²SCAN relaxation of the stack in our DFT code, 10 runs (380 atoms): 488 to 1,270 s each on 16 vCPUs (Intel Xeon).", "melt, quench and vibrations of the glass with PET-MAD, on its energy's gradient, 6 runs (98 atoms): 2,858 to 3,269 s each on 4 vCPUs (AMD EPYC).", "r²SCAN relaxation of the glass in our DFT code, 6 runs (98 atoms): 132 to 413 s each on 16 vCPUs (AMD EPYC, Intel Xeon).", "levels of the glass in our DFT code, once with HSE06 and twice with dielectric-dependent PBE0, 6 runs (98 atoms): 267 to 1,191 s each on 16 vCPUs (AMD EPYC, Intel Xeon)."]}